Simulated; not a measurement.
{"series": "Single impacts of Cl on a rearranged form of amorphous Si₃N₄ with NH₂ and NH, along the normal, aimed at a point 0.1 Å from the highest Si atom", "what_changes": "the impact's energy", "about": "These values are gathered from the members' own records, and the series may have further members that aren't given here. A pair of members is compared in the methods that have both. The methods disagree on it if two put it in opposite orders, each by more than any stated margin, and it's otherwise too close to tell if one is within that margin. Signs are counted likewise. A percentage is null where the mean size is within the margin. Agreement between methods doesn't show that they're right.", "quantities": [{"quantity": "the share of its energy that the projectile takes away, in %", "methods_and_checks": ["Each value is from one trajectory of a neutral atom into a slab at rest, by Born–Oppenheimer dynamics in VASP in the functional that is named. It hasn't been checked against measurements. The periodic cells are small, which can change what leaves and the damage. Such cells were tested against much larger ones with Ar, on a learned potential. Where either cell lost an atom off its top, both lost as many in about 70%. The counts of broken bonds differed by 28% of their mean. Bonds are judged by distance."], "members": [{"member": "5 eV", "note": "In r²SCAN: The Cl stays, and once relaxed lies 0.1 Å beneath the host's top, bonded to 1 Si (2.10 Å). Nothing leaves within 309 fs. Once relaxed, atoms of the slab that have moved by over 1 Å: 2 N and 4 H (the deepest began 2.6 Å beneath the host's top). The furthest move is 1.88 Å. Bonds between its remaining atoms that are broken: 1 Si–N. New ones: none. Its own record lists a doubt.", "r²SCAN": 0.0}, {"member": "25 eV", "note": "In r²SCAN: The Cl stays, and once relaxed lies level with the host's top, bonded to 1 Si (2.09 Å). Knocked off the top: H. Once relaxed, atoms of the slab that have moved by over 1 Å: 2 N and 2 H (the deepest began 1.4 Å beneath the host's top). The furthest move is 1.60 Å. Bonds between its remaining atoms that are broken: 2 Si–N. New ones: 1 Si–N (1.80 Å). Its own record lists a doubt.", "r²SCAN": 0.0}]}, {"quantity": "the projectile's greatest depth beneath the host's highest atom, in Å", "methods_and_checks": ["Each value is from one trajectory of a neutral atom into a slab at rest, by Born–Oppenheimer dynamics in VASP in the functional that is named. It hasn't been checked against measurements."], "members": [{"member": "5 eV", "note": "Its own record lists a doubt.", "r²SCAN": 0.39}, {"member": "25 eV", "note": "Its own record lists a doubt.", "r²SCAN": 0.69}]}, {"quantity": "the greatest kinetic energy of any of the slab's atoms, in eV", "methods_and_checks": ["Each value is from one trajectory of a neutral atom into a slab at rest, by Born–Oppenheimer dynamics in VASP in the functional that is named. It hasn't been checked against measurements."], "members": [{"member": "5 eV", "note": "Its own record lists a doubt.", "r²SCAN": 1.79}, {"member": "25 eV", "note": "Its own record lists a doubt.", "r²SCAN": 4.97}]}, {"quantity": "the potential energy at the step with the greatest force on the projectile, in eV", "methods_and_checks": ["Single points in VASP on structures from one r²SCAN trajectory for each member, counted from the slab at rest and the projectile far away. All the methods share those structures, and what an impact leaves is partly chance, so their agreement doesn't make a jump between members a trend. No such energy has been checked against a measurement."], "members": [{"member": "5 eV", "note": "Its own record lists a doubt.", "r²SCAN": 2.86, "r²SCAN+rVV10": 2.65, "PBEsol": 2.18, "RPBE": 3.56}, {"member": "25 eV", "note": "Its own record lists a doubt.", "r²SCAN": 10.83, "r²SCAN+rVV10": 10.6, "PBEsol": 10.47, "RPBE": 11.64}], "agreement": {"margin": 0.2, "all methods": {"on_each_member's_sign": {"agree": 2, "disagree": 0}, "on_each_pair's_order": {"agree": 1, "disagree": 0}}, "r²SCAN+rVV10 against r²SCAN": {"on_each_member's_sign": {"agree": 2, "disagree": 0}, "on_each_pair's_order": {"agree": 1, "disagree": 0}, "mean_difference": -0.22, "mean_absolute_difference_as_percent_of_the_mean_size": 3.2, "mean_absolute_difference_in_changes_between_members_as_percent_of_their_mean_size": 0.3}, "PBEsol against r²SCAN": {"on_each_member's_sign": {"agree": 2, "disagree": 0}, "on_each_pair's_order": {"agree": 1, "disagree": 0}, "mean_difference": -0.52, "mean_absolute_difference_as_percent_of_the_mean_size": 7.6, "mean_absolute_difference_in_changes_between_members_as_percent_of_their_mean_size": 4.0}, "RPBE against r²SCAN": {"on_each_member's_sign": {"agree": 2, "disagree": 0}, "on_each_pair's_order": {"agree": 1, "disagree": 0}, "mean_difference": 0.755, "mean_absolute_difference_as_percent_of_the_mean_size": 11.0, "mean_absolute_difference_in_changes_between_members_as_percent_of_their_mean_size": 1.4}}}, {"quantity": "the lasting energy of the relaxed slab and of all that left it, in eV", "methods_and_checks": ["Single points in VASP on structures from one r²SCAN trajectory for each member, counted from the slab at rest and the projectile far away. All the methods share those structures, and what an impact leaves is partly chance, so their agreement doesn't make a jump between members a trend. No such energy has been checked against a measurement. The periodic cells are small, which can change what leaves and the damage. Such cells were tested against much larger ones with Ar, on a learned potential. Where either cell lost an atom off its top, both lost as many in about 70%. The counts of broken bonds differed by 28% of their mean. Bonds are judged by distance."], "members": [{"member": "5 eV", "note": "Its own record lists a doubt.", "r²SCAN": -1.73, "r²SCAN+rVV10": -1.88, "PBEsol": -1.75, "RPBE": -1.39}, {"member": "25 eV", "note": "Its own record lists a doubt.", "r²SCAN": 2.36, "r²SCAN+rVV10": 2.22, "PBEsol": 2.49, "RPBE": 2.38}], "agreement": {"margin": 0.3, "all methods": {"on_each_member's_sign": {"agree": 2, "disagree": 0}, "on_each_pair's_order": {"agree": 1, "disagree": 0}}, "r²SCAN+rVV10 against r²SCAN": {"on_each_member's_sign": {"agree": 2, "disagree": 0}, "on_each_pair's_order": {"agree": 1, "disagree": 0}, "mean_difference": -0.145, "mean_absolute_difference_as_percent_of_the_mean_size": 7.1, "mean_absolute_difference_in_changes_between_members_as_percent_of_their_mean_size": 0.2}, "PBEsol against r²SCAN": {"on_each_member's_sign": {"agree": 2, "disagree": 0}, "on_each_pair's_order": {"agree": 1, "disagree": 0}, "mean_difference": 0.055, "mean_absolute_difference_as_percent_of_the_mean_size": 3.7, "mean_absolute_difference_in_changes_between_members_as_percent_of_their_mean_size": 3.7}, "RPBE against r²SCAN": {"on_each_member's_sign": {"agree": 2, "disagree": 0}, "on_each_pair's_order": {"agree": 1, "disagree": 0}, "mean_difference": 0.18, "mean_absolute_difference_as_percent_of_the_mean_size": 8.8, "mean_absolute_difference_in_changes_between_members_as_percent_of_their_mean_size": 7.8}}}]}